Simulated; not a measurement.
{"formula": "SrGa2O4", "space_group": "Ama2", "property": "surface energy and band edges", "of": {"face": "(1 0 0)", "terminations": ["GaO, with O at 0.46 Å beneath it as cut", "SrO, with GaO at 1.69 Å beneath it as cut"]}, "method": {"name": "r²SCAN on a slab, with HSE06 for the band edges that are marked so", "program": "dft", "known_error": "In our tests on ten faces, ionisation energies were on average 0.4 eV off in HSE06 and 0.8 in r²SCAN, and up to 1.1 and 1.7 too low (MgO), and seven faces' affinities 0.3 and 0.4 eV off on average, and up to 0.9 and 1.2; the surface energy is untested."}, "notes": ["The band edges are the crystal's own, and leave out the face's states in the gap, which either side may hold.", "The cut breaks 8.4 Sr–O (2.48 to 2.69 Å) and 4.2 Ga–O (1.85 Å) bonds per nm², besides 4.2 Sr–O (3.23 Å) contacts, for the two new faces together.", "The slab's two sides differ, so its energy and stress are their means, and any pair of numbers is in the order of the terminations.", "The slab is bare and stoichiometric. A learned potential (PET-OMat) chose its cut and starting positions, from which r²SCAN relaxed it, with its middle held. A reconstruction may have been missed.", "The remaining notes are on the crystal's structure and ground state.", "The gap in r²SCAN is typically 20 to 30% too narrow, by our tests."], "caution": "The crystal's structure or ground state is in some doubt; see the notes after the results.", "values": {"mean_surface_energy_J_per_m2": 1.01, "ionisation_energy_eV": [8.23, 6.25], "electron_affinity_eV": [4.8, 2.83], "ionisation_energy_hse06_eV": [8.99, 7.05], "electron_affinity_hse06_eV": [4.47, 2.52], "filled_surface_states_above_valence_top_eV": 1.09, "mean_tensile_surface_stress_averaged_over_directions_N_per_m": -0.1, "outer_atoms_move_out_from_slab_middle_A": [{"O": 0.21, "Ga": -0.58}, {"Sr": -0.33, "O": 0.09}]}, "structure": {"cell": {"a": 8.59, "b": 8.982, "c": 5.317}, "sites": [["Sr", "4b", 0.25, 0.0053, 0], ["Ga", "8c", 0.0524, 0.1767, 0.4589], ["O", "4a", 0, 0, 0.3057], ["O", "4b", 0.25, 0.2195, 0.343], ["O", "8c", 0.0544, 0.1711, 0.8029]], "relaxed_in": "r²SCAN", "starting_structure": "a calculated one from the Open Quantum Materials Database", "slab": {"atoms": 42, "thickness_A": 25.8, "surface_cell": {"a": 5.22, "b": 5.22, "gamma": 118.8}}}, "ground_state": {"method": "r²SCAN", "program": "dft", "energy_above_hull_meV_per_atom": 28, "magnetic_order": "none"}, "notes_on_the_results": {"notes": ["The remaining notes are on the crystal's structure and ground state.", "The crystal lies 28 meV per atom above another structure of this formula, one from the Materials Project in space group P2_1/c."]}, "run_times": {"this_property": ["The learned potential PET-OMat, first guess at the structure, which DFT may not use (14 atoms): 7 s on 4 vCPUs (AMD EPYC).", "The learned potential PET-OMat, screening and relaxations of candidate slabs, 4 runs (at most 128 atoms): from 3.3 min (1 face) to 13 min (12 faces) on 16 vCPUs (AMD EPYC), summing to 24 min.", "r²SCAN single point, 17 runs: from 15 s (28 atoms, 16 k-points, cell with vacuum) to 10 min (140 atoms, 36 k-points, cell with vacuum) on 16 vCPUs, summing to 28 min.", "r²SCAN single point, 8 runs: from 11 s (14 atoms, 48 k-points) to 27 s (28 atoms, 36 k-points) on 4 vCPUs, summing to 2.7 min.", "r²SCAN relaxation in a fixed cell, 6 runs (cell with vacuum): from 22 s (28 atoms, 16 k-points, 6 steps) to 86 s (84 atoms, 8 k-points, 10 steps) on 16 vCPUs, summing to 4.4 min.", "r²SCAN single point with band energies, 3 runs (cell with vacuum): from 55 s (42 atoms, 16 k-points, bands at 38 k-points) to 2.0 min (84 atoms, 12 k-points, bands at 22 k-points) on 16 vCPUs (AMD EPYC), summing to 4.3 min.", "r²SCAN single point with band energies (14 atoms, 32 k-points, bands at 1 k-point): 10 s on 4 vCPUs (Intel Xeon).", "HSE06 single point with band energies (14 atoms, 32 k-points, bands at 2 k-points): 25 s on 16 vCPUs (AMD EPYC).", "HSE06 single point, 2 runs (cell with vacuum): 30 s (28 atoms, 9 k-points) and 63 s (42 atoms, 6 k-points) on 16 vCPUs (AMD EPYC).", "Together these used 17 vCPU-hours.", "These runs were for 6 cuts of its faces together."]}}